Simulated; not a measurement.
{"formula": "AgRu(PO4)2", "space_group": "C2/m", "property": "orbital make-up of the electronic states", "method": {"name": "r²SCAN, with Löwdin's projections of the states", "program": "our DFT code", "known_error": "In our tests on 61 crystals, our DFT code and VASP agreed within 0.05 eV on a centre and 1 point on a share nine times in ten, but another choice of orbitals often changes a share by 10 to 60% of itself, and typically moves a centre by 0.1 eV, or by 0.3 for an early metal's d and 0.7 for a metal's p."}, "notes": ["Our DFT code projects the states on free atoms' orbitals, made orthogonal by Löwdin's method, and our own script averages over energy, so counts and shares are approximate.", "A shell's centre is the mean energy of the middle 80% of its filled states, over all its element's atoms, and its marks are the means around their 10% and 90% points. Its count includes its share of the bonds, so a formally empty shell has one too.", "What a shell has below the lowest energy that is counted, as in the 2s bands of N, O and F, is left out, so its count can be short.", "Energies are from the Fermi level, and states are counted down to −12 eV. A shell may have gaps between its marks, so its centre is a mean and needn't be a level. Weight in a distant band can pull a mark far out, and the centre too.", "Densities of states are of both spins, and are converged to about 5%, except beside narrow peaks and in dips. Those at the Fermi level are averaged over about 0.1 eV, so beside a steep edge they take in its tail.", "The rest of the states lies in shells that aren't named, such as most elements' outer s, or in no orbital, as between the atoms. Most metals' empty p shells aren't projected on, so their neighbours' counts and shares take in part of that weight.", "The remaining notes are on the crystal's structure and ground state.", "Without a U, r²SCAN can turn an insulating oxide or halide with moments into a metal.", "r²SCAN can give a metal moments that are too large, or that the real one lacks, and can choose the wrong order."], "caution": "The crystal's structure or ground state is in some doubt; see the notes after the results.", "structure": {"cell": {"a": 8.027, "b": 5.21, "c": 7.206, "beta": 93.24}, "sites": [["Ag", "2a", 0, 0, 0], ["Ru", "2c", 0, 0, 0.5], ["P", "4i", 0.3445, 0, 0.2825], ["O", "4i", 0.2331, 0, 0.4507], ["O", "4i", 0.2575, 0, 0.0941], ["O", "8j", 0.0403, 0.2583, 0.6966]], "relaxed_in": "r²SCAN", "starting_structure": "a calculated one, made by putting other elements into a structure from the Materials Project or the Crystallography Open Database and relaxing it with the learned potential PET-OMat"}, "values": {"filled_shells": {"Ag 4d": {"electrons_per_atom": 9.6, "centre_eV": -2.1, "lower_mark_eV": -4.2, "upper_mark_eV": -0.9}, "Ru 4d": {"electrons_per_atom": 5.7, "centre_eV": -4.4, "lower_mark_eV": -8.8, "upper_mark_eV": -0.9}, "P 3p": {"electrons_per_atom": 1.0, "centre_eV": -6.35, "lower_mark_eV": -8.4, "upper_mark_eV": -3.0}, "O 2p": {"electrons_per_atom": 5.0, "centre_eV": -4.32, "lower_mark_eV": -8.1, "upper_mark_eV": -1.6}}, "states_at_the_fermi_level_per_eV_per_atom": 0.1, "mean_states_per_eV_per_atom_in_ranges_from_the_fermi_level": {"−1.5 to 0 eV": 0.42, "−0.3 to 0 eV": 0.11, "0 to 0.3 eV": 0.21, "0 to 1.5 eV": 0.17}, "shares_at_the_fermi_level_percent": {"Ru 4d": 36, "O 2p": 30, "Ag 4d": 28, "P 3p": 1, "the rest": 6}, "states_at_the_fermi_level_per_eV_per_atom_of_its_element": {"Ag 4d": 0.34, "Ru 4d": 0.44, "P 3p": 0.007, "O 2p": 0.046}}, "ground_state": {"method": "r²SCAN", "program": "our DFT code", "energy_above_hull_meV_per_atom": 11, "magnetic_order": "antiferromagnetic"}, "notes_on_the_results": {"notes": ["Within 1.5 eV of the Fermi level the density of states, per eV and atom and averaged over about 0.1 eV, is highest (1.03) at the lower end of that range. Within 1.5 eV of the Fermi level it is lowest (0.000) at the upper end of that range.", "The remaining notes are on the crystal's structure and ground state.", "The ground state leaves out spin–orbit coupling, which is strong on Ru, and can change or remove the moments, and with them the order and any gap."]}, "run_times": {"this_property": ["Our DFT code, r²SCAN single point with density of states (24 atoms, 160 k-points, 1,008-point k-mesh for the density of states, spin-polarised): 4.5 min on 16 vCPUs (AMD EPYC)."]}}